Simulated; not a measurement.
{"film": "amorphous In–Zn oxide (In:Zn = 2:1)", "defect": "one added H", "series": "Added H atoms in amorphous In–Zn oxide (In:Zn = 2:1), from site to site", "method": "Plane-wave PAW DFT in our DFT code, at the one k-point (¼, ¼, ¼) and at the film's own fixed lattice. r²SCAN found the structures, with the middle of a smooth cutoff at 330 eV in the searches and then at 540 eV. HSE06, DD-PBE0 and HISS are single points at those structures, at 510 eV. DD-PBE0 has 1/ε∞ = 0.246 of exact exchange, by the film's calculated ε∞, and HISS is a double range-separated hybrid. An even number of electrons was relaxed without spin, and then tested for a lower magnetic state in r²SCAN, but in the hybrids only at saddles with a narrow gap. \"HSE06, relaxed\" is no single point, but has each structure converged again in HSE06. At each charge DFT relaxed starting structures about the site, and for a full shell that stayed there a learned potential proposed more. The lowest form at the site was taken, which needn't be the lowest in the cell. Where hops were searched, it then settled, step by step, into any lower minimum that it reaches with its electrons kept, either over less than 0.2 eV or, if that minimum is no hop away, by a way no higher than its lowest hop. Values are for the settled form unless they say otherwise. H was searched throughout one sphere, of radius 3.5 Å about an O, so its forms lie at different places. At +1 it's a hydroxyl. At −1 it was searched as H⁻ on metal, and separately as a hydroxyl beside two electrons that metals trap within 4.2 Å of the H, and a level takes the lower of those in each method unless it says otherwise. That second search mostly began by drawing two metals together as the O between them made way. It had no learned potential, hops or settling, so how fast its form arises is unknown, and charge 0 wasn't started from it. A hop moves an O or H by over 1.5 Å to another site, or changes what an H is bonded to. It keeps any trapped electrons at every minimum and saddle on its way, and in r²SCAN has a barrier back of at least 0.15 eV. Its barrier is r²SCAN's highest saddle over the start, with no zero-point energy or correction for images. Where it has several, those within 0.1 eV of that one were tested too, and some lower ones, as where its prefactor is large. Its rate adds the waiting time over any of them that lengthens the wait by a quarter or more in some method. An untested one may still be the slowest. A rate is along that one way, and counts no time in any minimum but the start. A hop's end may fall further. A single hop may be undone, so these aren't the activation energies of diffusion. Climbing-image nudged elastic bands (NEBs) ran towards the likeliest neighbouring minima. A saddle was sought at each hump, and any that converged was relaxed down both sides, until saddles, or NEBs with no hump, joined the two ends, or a few rounds had run. The lowest hops found are given, with each sort of end in turn. Rates are from harmonic transition-state theory with quantum modes and no thermal expansion, times Skodje and Truhlar's tunnelling factor for a parabolic barrier. A prefactor is one saddle's rate divided by exp(−barrier/kT), so it includes the zero-point energy, which the barrier leaves out. Every method's rate has r²SCAN's prefactor, in which any other mode within 15 cm⁻¹ of zero counts as 15. The modes are the whole cell's, at the lower cutoff. Structures and charges are r²SCAN's. In, Ga and Zn count as bonded to O within 2.65, 2.35 and 2.5 Å, and to H within 2.45, 2.2 and 2.25. A bond to O is broken or made if it passes that by 0.15 Å on both sides. Coordinates are in Å from the O, the vacant site, the H or the middle of two H.", "film's_making": "The film is modelled by 8 cubic, periodic and stoichiometric cells of 168 atoms, with no surface and no hydrogen of their own. A learned potential cooled each from a melt, at 30 K/ps from 1,900 to 700 K, at no pressure. Most compositions were cooled more slowly, but those like this one then tend to crystallise. r²SCAN relaxed the cells to zero pressure, though a cube keeps a shear stress of about 1 GPa, and aged them: it put a vacancy (neutral, and +2) or a proton at each O, or a hydride beside each metal atom, relaxed, undid that and relaxed again, and kept any form that was over 0.04 eV lower with no O–O or metal–metal bond. A wider search can still find lower ones. A sputtered or ALD film isn't made so, and its structure may differ.", "known_errors": "At 34 sites r²SCAN's search was repeated with twice the effort and another seed. Of their 50 lowest barriers, 37 stayed within 0.05 eV. The rest moved by a median of 24%, and three several-fold, mostly as the defect began in another form. At the full cutoff and with opposite finite differences, 12 hops' r²SCAN prefactors moved by 0.08 of a decade (root mean square; 20%), but the harmonic approximation itself wasn't tested. Converged again in cells eight times as large, in r²SCAN at the lower cutoff, 61 barriers moved by 0.10 eV (root mean square; 12% of their mean), and most where the defect rearranges the film widely. Nine more had saddles whose filled level lay over r²SCAN's conduction edge or within 0.3 eV of it, and at least four of those ionised. Even with their electrons kept at the defect, the nine fell by 25% on average (17% in HSE06 at those structures), and two by over 75%. At the same structures, 31 r²SCAN barriers differed in VASP by 0.05 eV (root mean square; 6%). Against the RPA at the same structures, 36 barriers of defects with H were on average 12% lower in r²SCAN, and 7 to 8% in HSE06 and DD-PBE0, while HISS's scattered by 12%. For 24 of bare vacancies, the root mean square difference was 5% in HSE06 and DD-PBE0, 10% in r²SCAN and 14% in HISS. ", "lab_check": "We found no measurement of single hops in a film, or of H⁻'s, so only H⁺'s long-range diffusion was tested. For H⁺ in crystalline In₂O₃, HSE06's diffusivity at 450 °C was 6 times the measured one, within our bar of 30 times, but its activation energy was 44% (0.21 eV) too high, which misses our bar of 25%. In amorphous InGaZnO₄, HSE06's diffusivity (a geometric mean of eight cells) was off from four measured ones by a factor of 12 (from the logarithms' root mean square), within the bar of 30, being about 12 times too low at 100 °C and 19 times too high at 400. Its activation energy was 54% (0.44 eV) over the slope through those four, which misses the bar of 25%, and the other methods' were 46 to 68% over. The search was widened after the first comparison, in which HSE06 had a factor of 14 and 61%. The four are from one study, by way of a later paper's figure, of films rich in H whose ratio we took to be 1:1:1, and don't lie on one line: deuterium's slope up to 200 °C is 0.89 eV, and H's from 300 °C is 1.29. In crystalline ZnO, where we set no bar as measured slopes disagree, HSE06's diffusivity at 300 °C was about 85 times two measured ones, which traps may lower. Models of films' anneals and transistors' drift that were built on like calculations have missed their tests against measurements.", "cell": {"atoms": "In48 Zn24 O96", "side_Å": 13.01, "film's_density_g/cm³": 6.48}, "site": "cell 6, site 112, an O that was chosen at random, apart from its cell's others", "charges": [{"charge": "+1", "start": {"hydrogen_is": "a hydroxyl", "hydrogen": [{"nearest_O_Å": 0.989, "next_O_Å": 1.77, "between_those_O_Å": 2.74, "nearest_O's_metals": "In at 2.07 Å (5 O), In at 2.15 Å (6 O)", "Bader_charge_e": 0.61}]}, "search": "31 relaxations at neighbouring places, 37 NEBs and 47 saddles, after pooling with another search in this cell", "hops": [{"hop": "the proton moves to another O", "saddles_on_the_way": 1, "H_moves_Å": [2.23], "film's_change": {"furthest_move": "O by 0.56 Å", "move_over_0.5_Å": "1 O and 2 Zn", "bonds_broken": "2 Zn–O", "bonds_made": "1 In–O and 2 Zn–O"}, "saddle": {"its_unstable_mode_moves_most": "H", "hydrogen": [{"nearest_O_Å": 1.114, "next_O_Å": 1.38, "between_those_O_Å": 2.43, "nearest_O's_metals": "Zn at 1.98 Å (4 O), In at 2.18 Å (5 O), In at 2.21 Å (6 O)", "Bader_charge_e": 0.62}], "atoms_within_3.5_Å_of_the_moving_H_xyz": "H 0.00 0.00 0.00; O -0.85 0.55 0.47; O 1.32 -0.35 -0.17; Zn 0.68 1.78 0.74; In -1.96 -1.31 0.90; Zn 1.84 0.41 -1.86; O -0.62 -2.56 -0.44; O 0.12 1.58 -2.16; O 1.01 -1.09 2.54; Zn 2.62 -0.51 1.43; In 1.69 -2.47 -0.60; In -2.64 1.61 -0.18; O -3.16 -0.50 -0.62; O 0.81 2.05 2.65; O 1.09 -1.09 -3.09", "imaginary_wavenumber_cm⁻¹": 451}, "end": {"hydrogen_is": "a hydroxyl", "hydrogen": [{"nearest_O_Å": 0.978, "next_O_Å": 1.86, "between_those_O_Å": 2.75, "nearest_O's_metals": "Zn at 1.96 Å (4 O), Zn at 2.11 Å (5 O), In at 2.20 Å (6 O)", "Bader_charge_e": 0.61}]}, "end_over_the_start_eV": {"r²SCAN": 0.24, "HSE06": 0.29, "DD-PBE0": 0.28, "HISS": 0.34, "HSE06, relaxed": 0.28}, "barrier_eV": {"r²SCAN": 0.72, "HSE06": 0.84, "DD-PBE0": 0.84, "HISS": 1.0, "HSE06, relaxed": 0.82}, "barrier's_range_across_methods": {"eV": 0.28, "percent_of_their_mean": 33}, "zero-point_change_eV": -0.14, "rates": {"100 °C": {"prefactor_THz": 860.0, "log10_of_the_rate_per_second": {"r²SCAN": 5.2, "HSE06": 3.6, "DD-PBE0": 3.6, "HISS": 1.4, "HSE06, relaxed": 3.8}, "range_in_decades": 3.7, "H's_rate_over_D's": 2.8}, "250 °C": {"prefactor_THz": 330.0, "log10_of_the_rate_per_second": {"r²SCAN": 7.6, "HSE06": 6.4, "DD-PBE0": 6.4, "HISS": 4.9, "HSE06, relaxed": 6.6}, "range_in_decades": 2.7, "H's_rate_over_D's": 2.1}, "400 °C": {"prefactor_THz": 200.0, "log10_of_the_rate_per_second": {"r²SCAN": 8.9, "HSE06": 8.0, "DD-PBE0": 8.0, "HISS": 6.8, "HSE06, relaxed": 8.1}, "range_in_decades": 2.1, "H's_rate_over_D's": 1.8}}}, {"hop": "the proton moves to another O", "saddles_on_the_way": 5, "at_the_highest": "H turns on its O", "H_moves_Å": [3.13], "film's_change": {"furthest_move": "Zn by 1.13 Å", "move_over_0.5_Å": "2 Zn, 1 In and 2 O", "bonds_broken": "2 In–O and 2 Zn–O", "bonds_made": "2 In–O and 2 Zn–O"}, "saddle": {"its_unstable_mode_moves_most": "H", "hydrogen": [{"nearest_O_Å": 0.968, "next_O_Å": 2.04, "between_those_O_Å": 2.87, "nearest_O's_metals": "In at 2.14 Å (6 O), In at 2.20 Å (5 O), In at 2.58 Å (6 O)", "Bader_charge_e": 0.55}], "atoms_within_3.5_Å_of_the_moving_H_xyz": "H 0.00 0.00 0.00; O -0.81 0.47 0.24; O 0.83 -1.16 -1.46; In 1.37 0.91 -1.50; In -1.74 -1.48 0.68; Zn 1.65 -1.70 0.27; O 2.44 0.12 0.30; O 0.14 -2.16 1.42; In -0.63 2.54 0.76; O -0.43 1.36 -2.63; O 1.00 2.85 -0.57; O -2.85 -0.72 -0.89; In -2.44 1.17 -1.63; Zn 2.26 1.33 1.81; O 0.48 1.97 2.53"}, "end": {"hydrogen_is": "a hydroxyl", "hydrogen": [{"nearest_O_Å": 0.987, "next_O_Å": 1.85, "between_those_O_Å": 2.65, "nearest_O's_metals": "In at 2.19 Å (6 O), In at 2.19 Å (5 O), In at 2.35 Å (6 O)", "Bader_charge_e": 0.59}]}, "end_over_the_start_eV": {"r²SCAN": 0.56, "HSE06": 0.54, "DD-PBE0": 0.54, "HISS": 0.52, "HSE06, relaxed": 0.53}, "barrier_eV": {"r²SCAN": 1.17, "HSE06": 1.14, "DD-PBE0": 1.14, "HISS": 1.13, "HSE06, relaxed": 1.13}, "barrier's_range_across_methods": {"eV": 0.04, "percent_of_their_mean": 4}, "notes": ["It has no rates, as the start or the saddle has another imaginary mode, or the saddle none."]}, {"hop": "the proton moves to another O", "saddles_on_the_way": 2, "H_moves_Å": [3.12], "film's_change": {"furthest_move": "O by 1.45 Å", "move_over_0.5_Å": "8 O, 2 In and 1 Zn", "bonds_broken": "5 In–O and 2 Zn–O", "bonds_made": "2 In–O and 2 Zn–O"}, "saddle": {"its_unstable_mode_moves_most": "H", "hydrogen": [{"nearest_O_Å": 1.24, "next_O_Å": 1.27, "between_those_O_Å": 2.45, "nearest_O's_metals": "Zn at 1.95 Å (4 O), In at 2.13 Å (5 O), In at 2.28 Å (6 O)", "Bader_charge_e": 0.59}], "atoms_within_3.5_Å_of_the_moving_H_xyz": "H 0.00 0.00 0.00; O -0.48 -0.08 -1.14; O 0.97 0.01 0.83; In 1.48 -1.21 -0.98; Zn 0.10 1.67 -1.80; O -0.04 -2.67 -0.47; O 1.94 0.71 -1.89; In 1.50 2.14 1.07; O -0.03 2.88 -0.25; O -2.54 0.69 1.46; O -0.38 2.01 2.32; In -1.72 -1.48 -2.15; Zn -1.58 -2.65 0.63; In -1.19 0.12 2.92; O -2.90 -1.57 -0.40; Zn 1.91 -0.34 2.70; In -1.99 2.57 0.78", "imaginary_wavenumber_cm⁻¹": 1318}, "end": {"hydrogen_is": "a hydroxyl", "hydrogen": [{"nearest_O_Å": 0.987, "next_O_Å": 1.93, "between_those_O_Å": 2.91, "nearest_O's_metals": "Zn at 2.04 Å (4 O), In at 2.15 Å (5 O), In at 2.32 Å (6 O)", "Bader_charge_e": 0.61}]}, "end_over_the_start_eV": {"r²SCAN": 0.39, "HSE06": 0.36, "DD-PBE0": 0.36, "HISS": 0.35, "HSE06, relaxed": 0.33}, "barrier_eV": {"r²SCAN": 1.19, "HSE06": 1.18, "DD-PBE0": 1.19, "HISS": 1.28, "HSE06, relaxed": 1.16}, "barrier's_range_across_methods": {"eV": 0.12, "percent_of_their_mean": 10}, "zero-point_change_eV": -0.11, "rates": {"100 °C": {"prefactor_THz": 540.0, "log10_of_the_rate_per_second": {"r²SCAN": -1.4, "HSE06": -1.2, "DD-PBE0": -1.3, "HISS": -2.6, "HSE06, relaxed": -1.0}, "range_in_decades": 1.6, "H's_rate_over_D's": 8.0}, "250 °C": {"prefactor_THz": 93.0, "log10_of_the_rate_per_second": {"r²SCAN": 2.5, "HSE06": 2.6, "DD-PBE0": 2.5, "HISS": 1.6, "HSE06, relaxed": 2.8}, "range_in_decades": 1.1, "H's_rate_over_D's": 3.5}, "400 °C": {"prefactor_THz": 44.0, "log10_of_the_rate_per_second": {"r²SCAN": 4.7, "HSE06": 4.8, "DD-PBE0": 4.7, "HISS": 4.0, "HSE06, relaxed": 4.9}, "range_in_decades": 0.9, "H's_rate_over_D's": 2.5}}}]}, {"charge": "−1", "start": {"hydrogen_is": "H on metal", "hydrogen": [{"nearest_O_Å": 2.508, "its_metals": "Zn at 1.73 Å (3 O), In at 2.11 Å (6 O), In at 2.24 Å (4 O)", "Bader_charge_e": -0.49}]}, "search": "22 relaxations at neighbouring places, 14 NEBs and 19 saddles", "ionising": "It can give electrons to the conduction band, as it becomes a hydroxyl. In r²SCAN the lowest such way found has its top 0.90 eV over the start. That is only an upper bound, and has no rate, since the band lies well over its true edge at this k-point. That way is lower than any hop that was found at this charge, so in r²SCAN it would probably ionise first.", "hops": [{"hop": "H moves among the metals", "saddles_on_the_way": 1, "H_moves_Å": [3.83], "film's_change": {"furthest_move": "Zn by 0.95 Å", "move_over_0.5_Å": "1 Zn", "bonds_broken": "2 Zn–O"}, "saddle": {"its_unstable_mode_moves_most": "H", "hydrogen": [{"nearest_O_Å": 2.261, "its_metals": "Zn at 1.64 Å (3 O), In at 2.05 Å (5 O), In at 2.22 Å (6 O)", "Bader_charge_e": -0.44}], "atoms_within_3.5_Å_of_the_moving_H_xyz": "H 0.00 0.00 0.00; Zn -0.66 0.78 -1.28; In 0.82 -1.86 -0.27; In 1.01 1.23 1.54; O -0.69 2.14 0.26; O 1.37 -0.95 1.53; O -0.46 -1.18 -1.98; O 2.28 -1.06 -1.55; O -0.73 1.10 2.83; O 2.90 1.49 0.64; In -2.57 1.81 1.28; O -0.53 -3.42 0.09; O -1.57 1.89 -2.46", "imaginary_wavenumber_cm⁻¹": 281}, "end": {"hydrogen_is": "H on metal", "hydrogen": [{"nearest_O_Å": 2.466, "its_metals": "Zn at 1.61 Å (3 O), Zn at 2.06 Å (4 O), In at 2.36 Å (6 O)", "Bader_charge_e": -0.44}]}, "end_over_the_start_eV": {"r²SCAN": 0.68, "HSE06": 0.73, "DD-PBE0": 0.73, "HISS": 0.82, "HSE06, relaxed": 0.73}, "barrier_eV": {"r²SCAN": 1.29, "HSE06": 1.36, "DD-PBE0": 1.36, "HISS": 1.48, "HSE06, relaxed": 1.36}, "barrier's_range_across_methods": {"eV": 0.18, "percent_of_their_mean": 13}, "zero-point_change_eV": -0.05, "rates": {"100 °C": {"prefactor_THz": 320.0, "log10_of_the_rate_per_second": {"HSE06": -3.8, "DD-PBE0": -3.9, "HISS": -5.4, "HSE06, relaxed": -3.8}, "range_in_decades": 1.6, "H's_rate_over_D's": 1.2}, "250 °C": {"prefactor_THz": 320.0, "log10_of_the_rate_per_second": {"HSE06": 1.4, "DD-PBE0": 1.4, "HISS": 0.3, "HSE06, relaxed": 1.4}, "range_in_decades": 1.1, "H's_rate_over_D's": 1.2}, "400 °C": {"prefactor_THz": 320.0, "log10_of_the_rate_per_second": {"HSE06": 4.3, "DD-PBE0": 4.3, "HISS": 3.5, "HSE06, relaxed": 4.4}, "range_in_decades": 0.9, "H's_rate_over_D's": 1.2}}, "notes": ["At the saddle, in r²SCAN, the highest filled level lies over the conduction edge or within 0.3 eV of it, so in a larger cell the band may take its electrons.", "At the end, in r²SCAN, the highest filled level lies over the conduction edge or within 0.3 eV of it, so in a larger cell the band may take its electrons."]}, {"hop": "H moves among the metals", "saddles_on_the_way": 1, "H_moves_Å": [2.99], "film's_change": {"furthest_move": "O by 1.05 Å", "move_over_0.5_Å": "2 O and 1 Zn", "bonds_broken": "2 In–O and 1 Zn–O", "bonds_made": "1 Zn–O"}, "saddle": {"its_unstable_mode_moves_most": "H", "hydrogen": [{"nearest_O_Å": 2.125, "its_metals": "In at 1.73 Å (5 O), Zn at 2.12 Å (3 O), In at 2.44 Å (5 O)", "Bader_charge_e": -0.38}], "atoms_within_3.5_Å_of_the_moving_H_xyz": "H 0.00 0.00 0.00; In -1.30 -0.15 1.13; Zn 1.02 -1.08 -1.52; O 2.08 0.04 -0.45; In 1.41 1.99 0.08; O -2.40 0.32 -0.83; O -0.11 -0.05 -2.62; Zn -1.23 1.50 -1.87; O 0.80 -0.80 2.55; O -0.90 1.81 2.14; In 2.69 -0.71 1.40; O 0.61 2.50 -1.83; O -1.63 -1.98 2.08; O 2.31 1.59 2.03", "imaginary_wavenumber_cm⁻¹": 334}, "end": {"hydrogen_is": "H on metal", "hydrogen": [{"nearest_O_Å": 2.416, "its_metals": "In at 1.82 Å (5 O), In at 1.85 Å (5 O)", "Bader_charge_e": -0.42}]}, "end_over_the_start_eV": {"r²SCAN": 1.15, "HSE06": 1.14, "DD-PBE0": 1.14, "HISS": 1.13, "HSE06, relaxed": 1.12}, "barrier_eV": {"r²SCAN": 1.39, "HSE06": 1.39, "DD-PBE0": 1.39, "HISS": 1.45, "HSE06, relaxed": 1.38}, "barrier's_range_across_methods": {"eV": 0.07, "percent_of_their_mean": 5}, "zero-point_change_eV": -0.03, "rates": {"100 °C": {"prefactor_THz": 100.0, "log10_of_the_rate_per_second": {"r²SCAN": -4.8, "HSE06": -4.8, "DD-PBE0": -4.8, "HISS": -5.6, "HSE06, relaxed": -4.7}, "range_in_decades": 0.9, "H's_rate_over_D's": 1.3}, "250 °C": {"prefactor_THz": 100.0, "log10_of_the_rate_per_second": {"r²SCAN": 0.6, "HSE06": 0.6, "DD-PBE0": 0.6, "HISS": 0.0, "HSE06, relaxed": 0.7}, "range_in_decades": 0.7, "H's_rate_over_D's": 1.3}, "400 °C": {"prefactor_THz": 110.0, "log10_of_the_rate_per_second": {"r²SCAN": 3.6, "HSE06": 3.6, "DD-PBE0": 3.6, "HISS": 3.1, "HSE06, relaxed": 3.7}, "range_in_decades": 0.5, "H's_rate_over_D's": 1.3}}}]}], "note_on_the_runs": "A run of rough relaxations has up to four, with the time of all and the steps of the longest.", "run_times": ["rough r²SCAN relaxations of a search, in our DFT code, 5 runs (169 atoms): 152 to 613 s each on 4 vCPUs (AMD EPYC).", "rough r²SCAN relaxations of a search, in our DFT code, 11 runs (169 atoms): 75 to 440 s each on 8 vCPUs (AMD EPYC).", "rough r²SCAN bands, with their saddles and descents, in our DFT code, 51 runs (169 atoms): 92 to 1,808 s each on 8 vCPUs (AMD EPYC, Intel Xeon).", "a rough r²SCAN saddle and its descents, in our DFT code, 2 runs (169 atoms): 471 to 475 s each on 4 vCPUs (AMD EPYC, AMD EPYC 9755).", "r²SCAN saddle search and single point, in our DFT code, 6 runs (169 atoms): 231 to 427 s each on 8 vCPUs (AMD EPYC, Intel Xeon).", "single points in HSE06, DD-PBE0, HISS, with the search for lower states, in our DFT code, 4 runs (169 atoms): 42 to 54 s each on one H100.", "HSE06 saddle search and single point, in our DFT code, 2 runs (169 atoms): 32 to 34 s each on one H100.", "r²SCAN relaxation and single point, in our DFT code, 5 runs (169 atoms): 193 to 284 s each on 8 vCPUs (AMD EPYC).", "HSE06 relaxation and single point, in our DFT code (169 atoms): 22 s on one H100.", "the whole cell's rough r²SCAN force constants, by finite differences, in our DFT code, 3 runs (169 atoms): 197 to 198 s each on one H200.", "the whole cell's rough r²SCAN force constants, by finite differences, in our DFT code, 4 runs (169 atoms): 191 to 223 s each on one H100.", "single points in HSE06, DD-PBE0, HISS, with the search for lower states, in our DFT code, 6 runs (169 atoms): 37 to 92 s each on one H200.", "HSE06 relaxation and single point, in our DFT code, 4 runs (169 atoms): 23 to 33 s each on one H200.", "HSE06 saddle search and single point, in our DFT code, 3 runs (169 atoms): 27 to 67 s each on one H200."]}